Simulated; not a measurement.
{"formula": "Ca3PdIn3Ge2", "space_group": "P-62m", "property": "electric field gradients and quadrupole couplings", "method": {"name": "r²SCAN", "program": "our DFT code", "known_error": "In our tests on 74 crystals, 83 quadrupole couplings of various elements lay typically 10% from the measured ones, and within 25% four times in five, though small ones can be far off."}, "notes": ["The gradients are for atoms at rest. Vzz is the tensor's principal value of largest size. A coupling is the size of eQVzz/h, for the isotope's tabulated quadrupole moment Q (Stone, IAEA, INDC(NDS)-0833, 2021).", "Spin–orbit coupling is left out, which can move the gradients at and beside In. In our tests it moved some heavy elements' by next to nothing, and Bi's in Bi₂Se₃ by over half.", "The gradient at Pd is what is left of large parts that cancel. In our repeats of gradients over 0.3 × 10²¹ V/m² that passed our other checks, our DFT code's and VASP's sizes differed by over a quarter at 3 of 36 sites of Pd and 12 of 55 of Pt."], "caution": "Some of these results are doubtful; see the notes after them.", "structure": {"cell": {"a": 7.344, "c": 4.429}, "sites": [["Ca", "3f", 0.4176, 0, 0], ["Pd", "1a", 0, 0, 0], ["In", "3g", 0.756, 0, 0.5], ["Ge", "2d", "1/3", "2/3", 0.5]], "relaxed_in": "r²SCAN", "starting_structure": "a calculated one from the Open Quantum Materials Database"}, "values": {"sites": {"Ca": {"Vzz_1e21_V_per_m2": -0.64, "asymmetry": 0.72, "isotope": "43Ca", "quadrupole_coupling_size_MHz": 0.636, "highest_NQR_line_MHz": 0.129}, "Pd": {"Vzz_1e21_V_per_m2": 4.1, "asymmetry": 0.0, "isotope": "105Pd", "quadrupole_coupling_size_MHz": 65.5, "highest_NQR_line_MHz": 19.6}, "In": {"Vzz_1e21_V_per_m2": -9.27, "asymmetry": 0.32, "Vzz_axis": "along c", "isotope": "115In", "quadrupole_coupling_size_MHz": 173, "highest_NQR_line_MHz": 28.6}, "Ge": {"Vzz_1e21_V_per_m2": -14.2, "asymmetry": 0.0, "isotope": "73Ge", "quadrupole_coupling_size_MHz": 67.4, "highest_NQR_line_MHz": 11.2}}}, "ground_state": {"method": "r²SCAN", "program": "our DFT code", "energy_above_hull_meV_per_atom": 0, "magnetic_order": "none"}, "notes_on_the_results": {"notes": ["By Löwdin's projections, In's p orbital along the axis of Vzz holds 0.89 electrons, and the two across it 0.66 each on average. These counts move charge from anions to cations, so they compare only between sites with like neighbours, and to about 0.03 electron. In our tests such counts followed large changes of a gradient, but not always those of about 10%.", "At Ca, Pd and Ge, a coarser mesh of k-points may change the gradient by up to a quarter, or by 0.04 × 10²¹ V/m² where it is small."]}, "run_times": {"this_property": ["Our DFT code, r²SCAN single point with electric field gradients (9 atoms, 2,299 k-points): 19 s on 16 vCPUs (AMD EPYC).", "Our DFT code, r²SCAN single point with electric field gradients (9 atoms, 1,134 k-points): 42 s on 4 vCPUs (AMD EPYC).", "Our DFT code, r²SCAN single point (9 atoms, 539 k-points): 28 s on 4 vCPUs (Intel Xeon).", "Together these used 9.7 vCPU-minutes."]}}